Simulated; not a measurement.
{"formula": "V3Mn", "space_group": "Pm-3n", "property": "optical response and colour of a metal", "method": {"name": "r²SCAN", "program": "dft", "known_error": "In our tests on 21 metals, its reflectance near 633 nm missed the measured one by 4 percentage points in the median, but by 19 to 28 in copper, TiN and AuAl₂, and in an earlier test by 38 in VN."}, "notes": ["The spectrum is that of independent particles, without local fields or spin–orbit coupling. The free electrons' damping isn't calculated, but taken as 0.1 eV. The transitions between bands are smeared by 0.1 eV, and their lifetimes, which would smooth peaks and dips, are left out.", "A reflectance is a flat surface's at normal incidence, and the colour is that of its mirror reflection in daylight. They and ε are means over polarisations. The film is free-standing and has that mean ε, and the sunlight is AM1.5G. The sphere is far smaller than the wavelength, and a value for a range is a mean over photon energy. The dip is the lowest clear local minimum from 390 to 750 nm, and its place is only rough.", "These are the figures of the magnetic order that is given, and can change much with that order. The plasma energy and colour can be far off if the moments are false.", "The lowest plasmon is taken as the first energy at which ε₁ rises through zero with an ε₂ under 2, or under 5 if that zero is sharp. The strongest peak of energy loss can lie far higher. Over 8 eV ε₁ often grazes zero, so the plasmon can be many eV wide, and another zero could have counted. Its energy hasn't been tested against measurement.", "The remaining notes are on the crystal's structure and ground state.", "r²SCAN can give a metal moments that are too large, or that the real one lacks, and can choose the wrong order."], "values": {"unscreened_plasma_energy_of_free_electrons_eV": 3.41, "lowest_plasmon_eV": 11.13, "interband_onset_eV": null, "reflectance_percent": {"450 nm": 54, "550 nm": 63, "633 nm": 67, "650 nm": 67}, "permittivity_at_633_nm": {"ε1": -10, "ε2": 31}, "dip_in_reflectance": {"wavelength_nm": 420, "reflectance_percent": 51}, "interband_ε2": {"0.5 eV": 89, "0.75 eV": 83, "1 eV": 60, "1.25 eV": 53, "1.5 eV": 52, "2 eV": 29, "3 eV": 18, "5 eV": 8.6}, "plasmonic_quality_−ε1/ε2_at_633_nm": 0.32, "colour_CIELAB": {"L*": 83, "a*": 0, "b*": 8, "C*": 8}, "sunlight_absorbed_by_an_opaque_piece_percent": 35, "daylight_through_a_10_nm_film_percent": 16, "absorption_of_a_small_sphere_in_water_um2_per_um3": {"400 to 700 nm": 12, "700 to 1350 nm": 2.8}, "mean_interband_ε2_from_800_to_2500_nm": 65}, "structure": {"cell": {"a": 4.709}, "sites": [["V", "6c", 0.25, 0, 0.5], ["Mn", "2a", 0, 0, 0]], "relaxed_in": "r²SCAN", "starting_structure": "a calculated one from the Alexandria database"}, "ground_state": {"method": "r²SCAN", "program": "dft", "energy_above_hull_meV_per_atom": 56, "magnetic_order": "ferrimagnetic"}, "notes_on_the_results": {"notes": ["The mean ε₁ first rises through zero at 0.39 eV, but with an ε₂ of 120 that is too damped to count as a plasmon. The lowest zero that is sharp, or has little loss, is the plasmon at 11.13 eV.", "Up to 8 eV, the mean ε₂ of the transitions between bands has local peaks of 22 at 4.0 eV and 4.9 at 7.3 eV. It is already over 1 at 0.3 eV, the lowest energy that is looked at, so no onset is given. A clear window, in which it stays under 1 just above the plasmon, is looked for only where the plasmon lies under 5 eV.", "The absorption of a small sphere of it in water has no strong, clear peak between 0.5 and 5 eV, but rises to 46 μm² per μm³ by 5 eV. The sphere's plasmon needs ε₁ near −3.5 and a small ε₂.", "The remaining notes are on the crystal's structure and ground state.", "Another structure of this formula, one from Alexandria in space group Immm, lies 39 meV per atom below the crystal."]}, "run_times": {"this_property": ["r²SCAN single point with independent-particle optics (8 atoms, 864 k-points, 131 bands, k·p interpolation between the k-points, spin-polarised): 2.8 min on 4 vCPUs (Intel Xeon)."]}}